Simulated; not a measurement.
{"series": "Ions by the loss of X from SnCl2X, in the gas", "what_changes": "the ligand X", "about": "These values are gathered from the members' own records, and the series may have further members that aren't given here. A pair of members is compared in the methods that have both. The methods disagree on it if two put it in opposite orders, each by more than any stated margin, and it's otherwise too close to tell if one is within that margin. Signs are counted likewise. A percentage is null where the mean size is within the margin. Agreement between methods doesn't show that they're right.", "quantities": [{"quantity": "the threshold at 0 K of dissociative attachment, with the electron on what is lost, in eV", "methods_and_checks": ["A threshold is the least energy that an electron has to bring for the parts at rest, with no barrier or resonance calculated, and a negative one means that the step gives out energy. Single points in PySCF, in a triple-zeta basis with diffuse functions (quadruple zeta for CCSD(T)), on ωB97X-D3(BJ) structures, with a shared spin–orbit shift and, unless the value is vertical, zero-point energy. A member may never have been made. Each ion has the lowest form that any start reached. Other isomers weren't searched for, and may lie lower. Thresholds of attachment aren't checked against measurements."], "members": [{"member": "e⁻ + SnHCl2 → SnCl2 + H⁻ (X = H)", "ωB97M-V": 0.28, "PBE0-D3(BJ)": 0.44, "r²SCAN-D4": 0.45, "B2GP-PLYP-D3(BJ)": 0.38, "CCSD(T)": 0.28}, {"member": "e⁻ + SnMeCl2 → SnCl2 + CH3⁻ (X = Me)", "ωB97M-V": 0.92, "PBE0-D3(BJ)": 1.06, "r²SCAN-D4": 1.04, "B2GP-PLYP-D3(BJ)": 0.91, "CCSD(T)": 0.86}, {"member": "e⁻ + SnEtCl2 → SnCl2 + C2H5⁻ (X = Et)", "ωB97M-V": 1.11, "PBE0-D3(BJ)": 1.27, "r²SCAN-D4": 1.25, "B2GP-PLYP-D3(BJ)": 1.15, "CCSD(T)": 1.08}, {"member": "e⁻ + Sn(nBu)Cl2 → SnCl2 + nBu⁻ (X = nBu, butyl)", "ωB97M-V": 0.94, "PBE0-D3(BJ)": 1.08, "r²SCAN-D4": 1.02, "B2GP-PLYP-D3(BJ)": 0.97, "CCSD(T)": 0.89}, {"member": "e⁻ + SnFCl2 → SnCl2 + F⁻ (X = F)", "ωB97M-V": -0.46, "PBE0-D3(BJ)": -0.38, "r²SCAN-D4": -0.23, "B2GP-PLYP-D3(BJ)": -0.58, "CCSD(T)": -0.48}, {"member": "e⁻ + SnCl3 → SnCl2 + Cl⁻ (X = Cl)", "ωB97M-V": -1.74, "PBE0-D3(BJ)": -1.61, "r²SCAN-D4": -1.56, "B2GP-PLYP-D3(BJ)": -1.77, "CCSD(T)": -1.76}, {"member": "e⁻ + SnCl2Br → SnCl2 + Br⁻ (X = Br)", "ωB97M-V": -1.96, "PBE0-D3(BJ)": -1.82, "r²SCAN-D4": -1.78, "B2GP-PLYP-D3(BJ)": -1.95, "CCSD(T)": -2.0}, {"member": "e⁻ + SnCl2I → SnCl2 + I⁻ (X = I)", "ωB97M-V": -2.24, "PBE0-D3(BJ)": -2.07, "r²SCAN-D4": -2.06, "B2GP-PLYP-D3(BJ)": -2.15, "CCSD(T)": -2.26}, {"member": "e⁻ + SnCl2(NH2) → SnCl2 + NH2⁻ (X = NH2, amido)", "ωB97M-V": 0.59, "PBE0-D3(BJ)": 0.74, "r²SCAN-D4": 0.77, "B2GP-PLYP-D3(BJ)": 0.54, "CCSD(T)": 0.51}, {"member": "e⁻ + SnCl2(NMe2) → SnCl2 + NMe2⁻ (X = NMe2, dimethylamido)", "ωB97M-V": 0.56, "PBE0-D3(BJ)": 0.65, "r²SCAN-D4": 0.69, "B2GP-PLYP-D3(BJ)": 0.59, "CCSD(T)": 0.54}, {"member": "e⁻ + SnCl2(NEtMe) → SnCl2 + NEtMe⁻ (X = NEtMe, ethylmethylamido)", "ωB97M-V": 0.47, "PBE0-D3(BJ)": 0.56, "r²SCAN-D4": 0.58, "B2GP-PLYP-D3(BJ)": 0.49, "CCSD(T)": 0.45}, {"member": "e⁻ + SnCl2(NEt2) → SnCl2 + NEt2⁻ (X = NEt2, diethylamido)", "ωB97M-V": 0.39, "PBE0-D3(BJ)": 0.48, "r²SCAN-D4": 0.48, "B2GP-PLYP-D3(BJ)": 0.41}, {"member": "e⁻ + SnCl2(OH) → SnCl2 + OH⁻ (X = OH, hydroxo)", "ωB97M-V": 0.13, "PBE0-D3(BJ)": 0.24, "r²SCAN-D4": 0.33, "B2GP-PLYP-D3(BJ)": 0.03, "CCSD(T)": 0.06}, {"member": "e⁻ + SnCl2(OMe) → SnCl2 + OCH3⁻ (X = OMe, methoxo)", "ωB97M-V": -0.2, "PBE0-D3(BJ)": -0.15, "r²SCAN-D4": -0.07, "B2GP-PLYP-D3(BJ)": -0.22, "CCSD(T)": -0.19}, {"member": "e⁻ + SnCl2(OEt) → SnCl2 + OEt⁻ (X = OEt, ethoxo)", "ωB97M-V": -0.27, "PBE0-D3(BJ)": -0.22, "r²SCAN-D4": -0.16, "B2GP-PLYP-D3(BJ)": -0.29, "CCSD(T)": -0.28}, {"member": "e⁻ + SnCl2(OiPr) → SnCl2 + OiPr⁻ (X = OiPr, isopropoxo)", "ωB97M-V": -0.34, "PBE0-D3(BJ)": -0.28, "r²SCAN-D4": -0.23, "B2GP-PLYP-D3(BJ)": -0.36, "CCSD(T)": -0.34}, {"member": "e⁻ + SnCl2(OtBu) → SnCl2 + OtBu⁻ (X = OtBu, tert-butoxo)", "ωB97M-V": -0.36, "PBE0-D3(BJ)": -0.29, "r²SCAN-D4": -0.26, "B2GP-PLYP-D3(BJ)": -0.37}], "agreement": {"margin": 0.05, "all methods": {"on_each_member's_sign": {"agree": 16, "disagree": 0, "too_close_to_tell": 1}, "on_each_pair's_order": {"agree": 129, "disagree": 0, "too_close_to_tell": 7}}, "PBE0-D3(BJ) against ωB97M-V": {"on_each_member's_sign": {"agree": 17, "disagree": 0}, "on_each_pair's_order": {"agree": 132, "disagree": 0, "too_close_to_tell": 4}, "mean_difference": 0.111, "mean_absolute_difference_as_percent_of_the_mean_size": 14.5, "mean_absolute_difference_in_changes_between_members_as_percent_of_their_mean_size": 4.3}, "r²SCAN-D4 against ωB97M-V": {"on_each_member's_sign": {"agree": 17, "disagree": 0}, "on_each_pair's_order": {"agree": 130, "disagree": 0, "too_close_to_tell": 6}, "mean_difference": 0.144, "mean_absolute_difference_as_percent_of_the_mean_size": 18.8, "mean_absolute_difference_in_changes_between_members_as_percent_of_their_mean_size": 4.5}, "B2GP-PLYP-D3(BJ) against ωB97M-V": {"on_each_member's_sign": {"agree": 16, "disagree": 0, "too_close_to_tell": 1}, "on_each_pair's_order": {"agree": 131, "disagree": 0, "too_close_to_tell": 5}, "mean_difference": -0.00235, "mean_absolute_difference_as_percent_of_the_mean_size": 5.6, "mean_absolute_difference_in_changes_between_members_as_percent_of_their_mean_size": 5.7}, "CCSD(T) against ωB97M-V": {"on_each_member's_sign": {"agree": 15, "disagree": 0}, "on_each_pair's_order": {"agree": 103, "disagree": 0, "too_close_to_tell": 2}, "mean_difference": -0.0287, "mean_absolute_difference_as_percent_of_the_mean_size": 3.7, "mean_absolute_difference_in_changes_between_members_as_percent_of_their_mean_size": 2.5}}}, {"quantity": "the threshold at 0 K of dissociative ionisation, in eV", "methods_and_checks": ["A threshold is the least energy that an electron has to bring for the parts at rest, with no barrier or resonance calculated, and a negative one means that the step gives out energy. Single points in PySCF, in a triple-zeta basis with diffuse functions (quadruple zeta for CCSD(T)), on ωB97X-D3(BJ) structures, with a shared spin–orbit shift and, unless the value is vertical, zero-point energy. A member may never have been made. Each ion has the lowest form that any start reached. Other isomers weren't searched for, and may lie lower. The check that follows covers only the members that are marked as within it. On 16 measured thresholds of dissociative ionisation (of halomethanes, three hydrides and three carbonyls), ωB97M-V is off by a mean of 0.25 eV (2.1%), which passes the limit of 3% that was set beforehand, as do its trends."], "members": [{"member": "e⁻ + SnHCl2 → SnCl2⁺ + H + 2 e⁻ (X = H)", "ωB97M-V": 10.99, "PBE0-D3(BJ)": 10.87, "r²SCAN-D4": 10.95, "B2GP-PLYP-D3(BJ)": 10.86, "CCSD(T)": 11.0}, {"member": "e⁻ + SnMeCl2 → SnCl2⁺ + CH3 + 2 e⁻ (X = Me)", "ωB97M-V": 10.91, "PBE0-D3(BJ)": 10.84, "r²SCAN-D4": 10.73, "B2GP-PLYP-D3(BJ)": 10.83, "CCSD(T)": 10.92}, {"member": "e⁻ + SnEtCl2 → SnCl2⁺ + C2H5 + 2 e⁻ (X = Et)", "ωB97M-V": 10.81, "PBE0-D3(BJ)": 10.73, "r²SCAN-D4": 10.63, "B2GP-PLYP-D3(BJ)": 10.78, "CCSD(T)": 10.86}, {"member": "e⁻ + Sn(nBu)Cl2 → SnCl2⁺ + nBu + 2 e⁻ (X = nBu, butyl)", "ωB97M-V": 10.85, "PBE0-D3(BJ)": 10.77, "r²SCAN-D4": 10.65, "B2GP-PLYP-D3(BJ)": 10.83, "CCSD(T)": 10.91}, {"member": "e⁻ + SnFCl2 → SnCl2⁺ + F + 2 e⁻ (X = F)", "ωB97M-V": 12.82, "PBE0-D3(BJ)": 12.68, "r²SCAN-D4": 12.87, "B2GP-PLYP-D3(BJ)": 12.74, "CCSD(T)": 12.87}, {"member": "e⁻ + SnCl3 → SnCl2⁺ + Cl + 2 e⁻ (X = Cl)", "ωB97M-V": 11.79, "PBE0-D3(BJ)": 11.76, "r²SCAN-D4": 11.83, "B2GP-PLYP-D3(BJ)": 11.71, "CCSD(T)": 11.77}, {"member": "e⁻ + SnCl2Br → SnCl2⁺ + Br + 2 e⁻ (X = Br)", "ωB97M-V": 11.21, "PBE0-D3(BJ)": 11.29, "r²SCAN-D4": 11.36, "B2GP-PLYP-D3(BJ)": 11.25, "CCSD(T)": 11.26}, {"member": "e⁻ + SnCl2I → SnCl2⁺ + I + 2 e⁻ (X = I)", "ωB97M-V": 10.63, "PBE0-D3(BJ)": 10.75, "r²SCAN-D4": 10.77, "B2GP-PLYP-D3(BJ)": 10.74, "CCSD(T)": 10.69}, {"member": "e⁻ + SnCl2(NH2) → SnCl2⁺ + NH2 + 2 e⁻ (X = NH2, amido)", "ωB97M-V": 11.2, "PBE0-D3(BJ)": 11.12, "r²SCAN-D4": 11.13, "B2GP-PLYP-D3(BJ)": 11.15, "CCSD(T)": 11.24}, {"member": "e⁻ + SnCl2(NMe2) → SnCl2⁺ + NMe2 + 2 e⁻ (X = NMe2, dimethylamido)", "ωB97M-V": 10.97, "PBE0-D3(BJ)": 10.9, "r²SCAN-D4": 10.91, "B2GP-PLYP-D3(BJ)": 11.03, "CCSD(T)": 11.06}, {"member": "e⁻ + SnCl2(NEtMe) → SnCl2⁺ + NEtMe + 2 e⁻ (X = NEtMe, ethylmethylamido)", "ωB97M-V": 10.97, "PBE0-D3(BJ)": 10.89, "r²SCAN-D4": 10.9, "B2GP-PLYP-D3(BJ)": 11.04, "CCSD(T)": 11.08}, {"member": "e⁻ + SnCl2(NEt2) → SnCl2⁺ + NEt2 + 2 e⁻ (X = NEt2, diethylamido)", "ωB97M-V": 10.99, "PBE0-D3(BJ)": 10.91, "r²SCAN-D4": 10.9, "B2GP-PLYP-D3(BJ)": 11.05}, {"member": "e⁻ + SnCl2(OH) → SnCl2⁺ + OH + 2 e⁻ (X = OH, hydroxo)", "ωB97M-V": 11.78, "PBE0-D3(BJ)": 11.67, "r²SCAN-D4": 11.76, "B2GP-PLYP-D3(BJ)": 11.74, "CCSD(T)": 11.85}, {"member": "e⁻ + SnCl2(OMe) → SnCl2⁺ + OCH3 + 2 e⁻ (X = OMe, methoxo)", "ωB97M-V": 11.2, "PBE0-D3(BJ)": 11.07, "r²SCAN-D4": 11.14, "B2GP-PLYP-D3(BJ)": 11.25, "CCSD(T)": 11.35}, {"member": "e⁻ + SnCl2(OEt) → SnCl2⁺ + OEt + 2 e⁻ (X = OEt, ethoxo)", "note": "OEt keeps 1 imaginary mode, of up to 64i cm⁻¹, which pushing the atoms that way didn't remove.", "ωB97M-V": 11.21, "PBE0-D3(BJ)": 11.08, "r²SCAN-D4": 11.15, "B2GP-PLYP-D3(BJ)": 11.28, "CCSD(T)": 11.38}, {"member": "e⁻ + SnCl2(OiPr) → SnCl2⁺ + OiPr + 2 e⁻ (X = OiPr, isopropoxo)", "ωB97M-V": 11.32, "PBE0-D3(BJ)": 11.2, "r²SCAN-D4": 11.26, "B2GP-PLYP-D3(BJ)": 11.39, "CCSD(T)": 11.49}, {"member": "e⁻ + SnCl2(OtBu) → SnCl2⁺ + OtBu + 2 e⁻ (X = OtBu, tert-butoxo)", "ωB97M-V": 11.35, "PBE0-D3(BJ)": 11.22, "r²SCAN-D4": 11.27, "B2GP-PLYP-D3(BJ)": 11.43}], "agreement": {"margin": 0.05, "all methods": {"on_each_member's_sign": {"agree": 17, "disagree": 0}, "on_each_pair's_order": {"agree": 111, "disagree": 7, "too_close_to_tell": 18}}, "PBE0-D3(BJ) against ωB97M-V": {"on_each_member's_sign": {"agree": 17, "disagree": 0}, "on_each_pair's_order": {"agree": 115, "disagree": 2, "too_close_to_tell": 19}, "mean_difference": -0.0735, "mean_absolute_difference_as_percent_of_the_mean_size": 0.9, "mean_absolute_difference_in_changes_between_members_as_percent_of_their_mean_size": 13.8}, "r²SCAN-D4 against ωB97M-V": {"on_each_member's_sign": {"agree": 17, "disagree": 0}, "on_each_pair's_order": {"agree": 116, "disagree": 4, "too_close_to_tell": 16}, "mean_difference": -0.0465, "mean_absolute_difference_as_percent_of_the_mean_size": 0.8, "mean_absolute_difference_in_changes_between_members_as_percent_of_their_mean_size": 21.2}, "B2GP-PLYP-D3(BJ) against ωB97M-V": {"on_each_member's_sign": {"agree": 17, "disagree": 0}, "on_each_pair's_order": {"agree": 116, "disagree": 0, "too_close_to_tell": 20}, "mean_difference": 0.00588, "mean_absolute_difference_as_percent_of_the_mean_size": 0.6, "mean_absolute_difference_in_changes_between_members_as_percent_of_their_mean_size": 16.4}, "CCSD(T) against ωB97M-V": {"on_each_member's_sign": {"agree": 15, "disagree": 0}, "on_each_pair's_order": {"agree": 93, "disagree": 0, "too_close_to_tell": 12}, "mean_difference": 0.0713, "mean_absolute_difference_as_percent_of_the_mean_size": 0.7, "mean_absolute_difference_in_changes_between_members_as_percent_of_their_mean_size": 11.9}}}, {"quantity": "the threshold at 0 K of dissociative attachment, with the electron on what remains, in eV", "methods_and_checks": ["A threshold is the least energy that an electron has to bring for the parts at rest, with no barrier or resonance calculated, and a negative one means that the step gives out energy. Single points in PySCF, in a triple-zeta basis with diffuse functions (quadruple zeta for CCSD(T)), on ωB97X-D3(BJ) structures, with a shared spin–orbit shift and, unless the value is vertical, zero-point energy. A member may never have been made. Each ion has the lowest form that any start reached. Other isomers weren't searched for, and may lie lower. Thresholds of attachment aren't checked against measurements."], "members": [{"member": "e⁻ + SnHCl2 → SnCl2⁻ + H (X = H)", "ωB97M-V": -0.55, "PBE0-D3(BJ)": -0.59, "r²SCAN-D4": -0.53, "B2GP-PLYP-D3(BJ)": -0.67, "CCSD(T)": -0.58}, {"member": "e⁻ + SnMeCl2 → SnCl2⁻ + CH3 (X = Me)", "ωB97M-V": -0.62, "PBE0-D3(BJ)": -0.62, "r²SCAN-D4": -0.74, "B2GP-PLYP-D3(BJ)": -0.7, "CCSD(T)": -0.66}, {"member": "e⁻ + SnEtCl2 → SnCl2⁻ + C2H5 (X = Et)", "ωB97M-V": -0.73, "PBE0-D3(BJ)": -0.73, "r²SCAN-D4": -0.84, "B2GP-PLYP-D3(BJ)": -0.75, "CCSD(T)": -0.73}, {"member": "e⁻ + Sn(nBu)Cl2 → SnCl2⁻ + nBu (X = nBu, butyl)", "ωB97M-V": -0.68, "PBE0-D3(BJ)": -0.69, "r²SCAN-D4": -0.82, "B2GP-PLYP-D3(BJ)": -0.7, "CCSD(T)": -0.68}, {"member": "e⁻ + SnFCl2 → SnCl2⁻ + F (X = F)", "ωB97M-V": 1.28, "PBE0-D3(BJ)": 1.22, "r²SCAN-D4": 1.4, "B2GP-PLYP-D3(BJ)": 1.21, "CCSD(T)": 1.28}, {"member": "e⁻ + SnCl3 → SnCl2⁻ + Cl (X = Cl)", "ωB97M-V": 0.25, "PBE0-D3(BJ)": 0.3, "r²SCAN-D4": 0.36, "B2GP-PLYP-D3(BJ)": 0.18, "CCSD(T)": 0.19}, {"member": "e⁻ + SnCl2Br → SnCl2⁻ + Br (X = Br)", "ωB97M-V": -0.33, "PBE0-D3(BJ)": -0.17, "r²SCAN-D4": -0.11, "B2GP-PLYP-D3(BJ)": -0.28, "CCSD(T)": -0.32}, {"member": "e⁻ + SnCl2I → SnCl2⁻ + I (X = I)", "ωB97M-V": -0.91, "PBE0-D3(BJ)": -0.71, "r²SCAN-D4": -0.71, "B2GP-PLYP-D3(BJ)": -0.79, "CCSD(T)": -0.9}, {"member": "e⁻ + SnCl2(NH2) → SnCl2⁻ + NH2 (X = NH2, amido)", "ωB97M-V": -0.34, "PBE0-D3(BJ)": -0.33, "r²SCAN-D4": -0.35, "B2GP-PLYP-D3(BJ)": -0.38, "CCSD(T)": -0.34}, {"member": "e⁻ + SnCl2(NMe2) → SnCl2⁻ + NMe2 (X = NMe2, dimethylamido)", "ωB97M-V": -0.57, "PBE0-D3(BJ)": -0.56, "r²SCAN-D4": -0.56, "B2GP-PLYP-D3(BJ)": -0.5, "CCSD(T)": -0.53}, {"member": "e⁻ + SnCl2(NEtMe) → SnCl2⁻ + NEtMe (X = NEtMe, ethylmethylamido)", "ωB97M-V": -0.57, "PBE0-D3(BJ)": -0.56, "r²SCAN-D4": -0.57, "B2GP-PLYP-D3(BJ)": -0.5, "CCSD(T)": -0.51}, {"member": "e⁻ + SnCl2(NEt2) → SnCl2⁻ + NEt2 (X = NEt2, diethylamido)", "ωB97M-V": -0.55, "PBE0-D3(BJ)": -0.55, "r²SCAN-D4": -0.58, "B2GP-PLYP-D3(BJ)": -0.48}, {"member": "e⁻ + SnCl2(OH) → SnCl2⁻ + OH (X = OH, hydroxo)", "ωB97M-V": 0.24, "PBE0-D3(BJ)": 0.21, "r²SCAN-D4": 0.29, "B2GP-PLYP-D3(BJ)": 0.2, "CCSD(T)": 0.26}, {"member": "e⁻ + SnCl2(OMe) → SnCl2⁻ + OCH3 (X = OMe, methoxo)", "ωB97M-V": -0.34, "PBE0-D3(BJ)": -0.39, "r²SCAN-D4": -0.33, "B2GP-PLYP-D3(BJ)": -0.28, "CCSD(T)": -0.23}, {"member": "e⁻ + SnCl2(OEt) → SnCl2⁻ + OEt (X = OEt, ethoxo)", "note": "OEt keeps 1 imaginary mode, of up to 64i cm⁻¹, which pushing the atoms that way didn't remove.", "ωB97M-V": -0.32, "PBE0-D3(BJ)": -0.38, "r²SCAN-D4": -0.32, "B2GP-PLYP-D3(BJ)": -0.25, "CCSD(T)": -0.2}, {"member": "e⁻ + SnCl2(OiPr) → SnCl2⁻ + OiPr (X = OiPr, isopropoxo)", "ωB97M-V": -0.21, "PBE0-D3(BJ)": -0.26, "r²SCAN-D4": -0.21, "B2GP-PLYP-D3(BJ)": -0.14, "CCSD(T)": -0.1}, {"member": "e⁻ + SnCl2(OtBu) → SnCl2⁻ + OtBu (X = OtBu, tert-butoxo)", "ωB97M-V": -0.19, "PBE0-D3(BJ)": -0.24, "r²SCAN-D4": -0.2, "B2GP-PLYP-D3(BJ)": -0.1}], "agreement": {"margin": 0.05, "all methods": {"on_each_member's_sign": {"agree": 17, "disagree": 0}, "on_each_pair's_order": {"agree": 110, "disagree": 8, "too_close_to_tell": 18}}, "PBE0-D3(BJ) against ωB97M-V": {"on_each_member's_sign": {"agree": 17, "disagree": 0}, "on_each_pair's_order": {"agree": 114, "disagree": 2, "too_close_to_tell": 20}, "mean_difference": 0.00529, "mean_absolute_difference_as_percent_of_the_mean_size": 9.1, "mean_absolute_difference_in_changes_between_members_as_percent_of_their_mean_size": 14.3}, "r²SCAN-D4 against ωB97M-V": {"on_each_member's_sign": {"agree": 17, "disagree": 0}, "on_each_pair's_order": {"agree": 114, "disagree": 4, "too_close_to_tell": 18}, "mean_difference": 0.0188, "mean_absolute_difference_as_percent_of_the_mean_size": 13.4, "mean_absolute_difference_in_changes_between_members_as_percent_of_their_mean_size": 21.7}, "B2GP-PLYP-D3(BJ) against ωB97M-V": {"on_each_member's_sign": {"agree": 17, "disagree": 0}, "on_each_pair's_order": {"agree": 114, "disagree": 0, "too_close_to_tell": 22}, "mean_difference": 0.0124, "mean_absolute_difference_as_percent_of_the_mean_size": 13.0, "mean_absolute_difference_in_changes_between_members_as_percent_of_their_mean_size": 16.3}, "CCSD(T) against ωB97M-V": {"on_each_member's_sign": {"agree": 15, "disagree": 0}, "on_each_pair's_order": {"agree": 91, "disagree": 0, "too_close_to_tell": 14}, "mean_difference": 0.0233, "mean_absolute_difference_as_percent_of_the_mean_size": 7.7, "mean_absolute_difference_in_changes_between_members_as_percent_of_their_mean_size": 11.3}}}]}